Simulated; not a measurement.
{"material": "amorphous SiO₂/largely crystalline HfO₂ with an oxide layer of 75% P and 25% Sr", "family": "dipole layers between amorphous silica and largely crystalline hafnia", "design": {"dopant": "Sr", "codopant": "P", "share": 75}, "added_cations_1e14_per_cm2": {"P": 5.44, "Sr": 1.81}, "method": "Learned potentials made this structure. NEP89 quenched the two films, and PET-MAD relaxed them, and then, with every mass set to 25 u, melted the middle of the stack at 5000 K, held it at 3200 K for 4.5 ps, cooled it to 1400 K in 9 ps and then to 100 K, and relaxed it. r²SCAN at 500 eV (PAW, Γ point, dipole correction) then relaxed it for up to 12 steps, towards 0.12 eV/Å. Atoms tagged 0 stayed where the potentials put them, and those tagged 2 moved as one body. The undoped stacks' and crystalline oxides' values were calculated beforehand in the DFT code, with the same PAW files. A threshold shift is the vacuum step of a blank, which is the same stack with a layer of HfO₂, less this stack's. In trials with P alone, no chain of bonds joined the silica to the hafnia in 3 of 16 cells. The shift of such a cell is that of two separate faces with the oxide between them, and not of a bonded gate stack.", "check_against_measurements": "This method missed its check: for six elements, differences between mean shifts were 0.32 V off, where 0.25 was allowed and predicting no change gives 0.44. That supports a large change's direction, and not its size. The other quantities are unchecked. No measured shift was compared for P. Measured with Sr alone, in other stacks: the most negative of five caps of unknown dose (Kirsch et al., Applied Physics Letters, 2008), whose shifts were 0.25 to 0.6 V in size (Sivasubramani et al., VLSI Symposium 2007).", "limits": "There is no silicon channel, gate metal or fixed charge, and the layer was put at the interface by hand. The potentials have no explicit long-range electrostatics. PET-MAD's energies favour large dipoles more than r²SCAN's do, so it probably exaggerates differences between layers. The slab's free faces can set its gap. The melt's height is fixed by an assumed volume for each oxide, which the added thickness mostly repeats.", "note": "This is one small glass. Its step scatters from glass to glass by 0.6 to 1.2 V, depending on the layer, so only the mean of many is a prediction. A state's shares are as the DFT code divides it among the atoms, and another division would give other shares.", "zero_of_the_shifts": "The blank only adds HfO₂ to HfO₂, which should shift nothing, yet its vacuum step lies 0.26 ± 0.05 V from that of the stack with no layer, for an unknown cause. So the zero of these shifts is unsure by about that much, and those from the blank were mostly more negative than the measured ones.", "threshold_shift_of_all_cells_V": {"mean": -0.526, "standard_error": 0.096, "cells": 126, "mean_from_the_stack_with_no_layer": -0.262}, "r2SCAN": {"vacuum_step_hafnia_less_silica_eV": -0.433, "slab_gap_eV": 4.118, "highest_filled_state_shares": {"O": 0.95, "Si": 0.0, "Hf": 0.02, "Sr": 0.0, "P": 0.02}, "lowest_empty_state_shares": {"O": 0.53, "Si": 0.1, "Hf": 0.33, "Sr": 0.01, "P": 0.03}, "threshold_shift_V": -0.963, "largest_force_left_eV_per_angstrom": 0.115, "dopants": {"P": {"effective_coordination_number": 3.83, "oxygen_bond_angstrom": 1.534, "share_of_its_oxygens_on_Si": 0.23, "share_of_its_oxygens_on_Hf": 0.45}, "Sr": {"effective_coordination_number": 5.45, "oxygen_bond_angstrom": 2.57, "share_of_its_oxygens_on_Si": 0.08, "share_of_its_oxygens_on_Hf": 0.54}}, "Si_O_Si_bridges": 44, "oxygens_on_one_Si": 8, "O_O_bonds": 0}, "structure_from_the_learned_potentials": {"cell_angstrom": [10.5, 10.5, 30.0], "elements": "O O Si O Si O O O O O Si Si O O O O O O O Si O O Si O O O O O Si O O O O Si O Si O Si O O Si O O O Si O O O Si O Si Si Si Si Si O O O O O O O O O Si Si Si Si O Si O Si O O O Hf O O O O O O O Hf Hf O O O O O Hf Hf O O O O O O Hf Hf O O Hf O Hf O O Hf Hf O Hf Hf O O Hf O Hf O O Hf O O O O O O Hf O Hf O O Hf O O O Hf O Hf Hf O O Hf Hf O O O O O O Sr O O O O P Sr O O P O O O P P P P O O O", "tags": "1110110010000111110001001100101010111010100110110100000000110000011111112122121211122221112122111121111112211221122212222121222211221112112221121111111111111111111111111", "positions_angstrom": [[3.811, 10.201, 11.206], [10.17, 4.591, 9.491], [1.343, 0.73, 9.293], [2.556, 7.418, 8.7], [3.657, 1.307, 11.18], [0.496, 7.186, 14.525], [2.048, 0.667, 7.873], [3.734, 3.728, 5.939], [2.097, 7.978, 11.704], [0.396, 8.59, 7.655], [4.088, 7.032, 8.35], [5.14, 9.681, 6.82], [4.251, 5.845, 7.262], [4.706, 8.037, 12.117], [2.584, 9.549, 13.465], [9.828, 3.033, 12.657], [0.246, 7.224, 9.877], [1.922, 5.172, 9.777], [7.866, 5.01, 7.55], [4.957, 4.532, 6.624], [5.914, 10.472, 8.022], [8.308, 10.428, 9.151], [1.022, 4.642, 8.513], [4.654, 8.32, 7.56], [8.508, 1.811, 10.817], [6.386, 8.98, 10.211], [7.579, 8.41, 7.851], [7.849, 2.363, 8.29], [0.336, 4.245, 12.975], [9.134, 9.117, 5.778], [1.906, 3.97, 12.937], [1.551, 3.405, 7.601], [6.715, 4.065, 10.011], [1.189, 8.236, 9.003], [7.642, 9.159, 13.366], [0.467, 5.732, 10.418], [7.063, 7.076, 11.773], [7.139, 3.821, 8.37], [4.638, 4.128, 12.159], [9.204, 5.132, 5.407], [3.46, 3.446, 13.122], [6.347, 9.361, 5.745], [3.873, 10.435, 6.147], [3.398, 1.892, 12.671], [5.746, 7.68, 10.93], [7.524, 7.031, 5.664], [9.633, 8.13, 12.125], [2.315, 1.59, 10.279], [2.306, 0.413, 6.289], [5.047, 2.048, 10.685], [7.704, 5.474, 6.002], [7.001, 9.549, 8.845], [0.225, 5.644, 5.795], [2.143, 3.384, 6.059], [7.676, 8.526, 6.226], [5.615, 3.677, 7.841], [6.231, 4.824, 5.595], [2.024, 1.841, 5.556], [4.994, 6.826, 9.736], [10.4, 1.46, 9.102], [0.423, 7.21, 5.339], [0.58, 5.734, 7.389], [1.295, 9.807, 5.624], [1.266, 4.502, 5.23], [0.193, 8.676, 6.064], [8.204, 7.756, 12.698], [5.843, 3.388, 11.243], [8.79, 1.443, 9.284], [0.117, 5.503, 11.963], [8.413, 2.323, 12.308], [7.012, 3.129, 12.402], [3.353, 8.948, 12.151], [9.232, 6.916, 22.935], [7.499, 1.938, 17.212], [7.483, 9.669, 24.708], [5.735, 8.38, 24.329], [6.848, 10.199, 18.643], [2.237, 4.396, 22.745], [2.266, 5.525, 19.093], [3.987, 1.986, 24.767], [5.505, 7.948, 20.118], [7.712, 3.133, 20.624], [4.165, 7.272, 17.669], [9.239, 3.137, 24.333], [0.484, 0.552, 23.234], [5.741, 4.388, 22.748], [0.488, 1.986, 24.762], [8.216, 4.269, 16.589], [4.019, 0.411, 21.205], [4.932, 1.374, 16.784], [9.233, 8.381, 24.327], [9.258, 9.659, 20.602], [3.98, 9.67, 24.703], [7.484, 7.228, 24.755], [3.976, 5.604, 21.118], [2.3, 8.379, 19.942], [4.281, 10.234, 18.875], [7.544, 0.259, 21.037], [7.484, 5.797, 23.229], [7.827, 1.562, 19.319], [7.477, 5.634, 21.089], [7.303, 6.514, 17.307], [5.61, 9.968, 20.319], [2.091, 1.031, 18.807], [2.318, 10.269, 20.35], [3.982, 7.23, 24.755], [3.984, 4.426, 24.701], [2.1, 4.318, 20.621], [6.179, 10.474, 16.81], [0.48, 9.671, 24.699], [3.983, 5.799, 23.229], [7.031, 6.776, 19.57], [8.538, 7.997, 19.904], [7.489, 1.984, 24.77], [3.985, 0.552, 23.241], [0.486, 4.427, 24.696], [3.518, 6.92, 19.553], [5.738, 9.639, 22.75], [2.235, 6.919, 22.931], [5.739, 3.134, 24.335], [2.237, 1.666, 22.947], [9.384, 0.298, 19.028], [5.734, 6.912, 22.938], [0.502, 0.057, 21.138], [2.232, 9.642, 22.745], [9.237, 4.391, 22.745], [2.238, 3.138, 24.331], [5.738, 1.663, 22.953], [3.947, 1.788, 18.489], [3.73, 3.165, 20.138], [9.235, 1.667, 22.949], [7.486, 0.549, 23.242], [0.412, 5.634, 21.15], [9.962, 9.926, 14.198], [5.782, 5.127, 19.064], [2.234, 8.382, 24.324], [5.781, 1.982, 19.553], [5.655, 3.885, 20.589], [0.484, 5.801, 23.223], [7.489, 4.425, 24.703], [9.229, 9.642, 22.748], [9.452, 4.34, 20.603], [0.844, 8.594, 13.132], [0.485, 7.231, 24.751], [3.888, 7.014, 15.253], [1.667, 4.478, 15.832], [2.168, 1.933, 15.722], [2.546, 8.882, 16.483], [5.089, 8.989, 16.163], [0.918, 0.274, 16.759], [9.269, 2.961, 18.453], [0.473, 3.15, 20.524], [9.735, 2.239, 16.005], [3.79, 3.64, 14.716], [9.819, 6.28, 14.76], [5.024, 5.248, 16.493], [9.052, 5.527, 18.703], [10.089, 4.848, 14.339], [8.464, 10.258, 14.14], [9.599, 6.303, 16.315], [3.491, 3.461, 17.224], [7.832, 10.351, 15.501], [8.796, 2.755, 17.013], [2.614, 3.352, 15.925], [3.807, 8.078, 16.321], [8.535, 5.641, 17.296], [1.243, 9.676, 9.797], [8.513, 6.764, 14.067], [8.245, 1.069, 13.358]]}, "structure_after_r2SCAN": {"cell_angstrom": [10.5, 10.5, 30.0], "elements": "O O Si O Si O O O O O Si Si O O O O O O O Si O O Si O O O O O Si O O O O Si O Si O Si O O Si O O O Si O O O Si O Si Si Si Si Si O O O O O O O O O Si Si Si Si O Si O Si O O O Hf O O O O O O O Hf Hf O O O O O Hf Hf O O O O O O Hf Hf O O Hf O Hf O O Hf Hf O Hf Hf O O Hf O Hf O O Hf O O O O O O Hf O Hf O O Hf O O O Hf O Hf Hf O O Hf Hf O O O O O O Sr O O O O P Sr O O P O O O P P P P O O O", "tags": "1110110010000111110001001100101010111010100110110100000000110000011111112122121211122221112122111121111112211221122212222121222211221112112221121111111111111111111111111", "positions_angstrom": [[3.849, 10.181, 11.067], [10.164, 4.591, 9.47], [1.337, 0.73, 9.293], [2.556, 7.418, 8.7], [3.693, 1.285, 11.101], [0.553, 7.165, 14.406], [2.048, 0.667, 7.873], [3.734, 3.728, 5.939], [2.082, 8.008, 11.759], [0.396, 8.59, 7.655], [4.088, 7.032, 8.35], [5.14, 9.681, 6.82], [4.251, 5.845, 7.262], [4.719, 8.052, 12.076], [2.636, 9.755, 13.323], [9.762, 3.007, 12.583], [0.235, 7.228, 9.862], [1.913, 5.179, 9.777], [7.866, 5.01, 7.55], [4.957, 4.532, 6.624], [5.914, 10.472, 8.022], [8.324, 10.419, 9.105], [1.022, 4.642, 8.513], [4.654, 8.32, 7.56], [8.43, 1.787, 10.793], [6.386, 9.012, 10.208], [7.579, 8.41, 7.851], [7.849, 2.363, 8.29], [0.291, 4.196, 12.892], [9.134, 9.117, 5.778], [1.851, 3.879, 12.773], [1.551, 3.405, 7.601], [6.723, 4.088, 9.99], [1.189, 8.236, 9.003], [7.628, 9.111, 13.334], [0.45, 5.739, 10.404], [7.135, 7.1, 11.686], [7.139, 3.821, 8.37], [4.588, 4.145, 12.021], [9.204, 5.132, 5.407], [3.424, 3.442, 12.986], [6.347, 9.361, 5.745], [3.873, 10.435, 6.147], [3.469, 1.876, 12.595], [5.775, 7.691, 10.912], [7.524, 7.031, 5.664], [9.732, 8.254, 12.138], [2.319, 1.597, 10.256], [2.306, 0.413, 6.289], [5.065, 2.045, 10.588], [7.704, 5.474, 6.002], [7.001, 9.549, 8.845], [0.225, 5.644, 5.795], [2.143, 3.384, 6.059], [7.676, 8.526, 6.226], [5.615, 3.677, 7.841], [6.231, 4.824, 5.595], [2.024, 1.841, 5.556], [5.019, 6.834, 9.714], [10.395, 1.465, 9.123], [0.423, 7.21, 5.339], [0.58, 5.734, 7.389], [1.295, 9.807, 5.624], [1.266, 4.502, 5.23], [0.193, 8.676, 6.064], [8.286, 7.789, 12.611], [5.825, 3.386, 11.184], [8.78, 1.434, 9.281], [0.066, 5.493, 11.93], [8.342, 2.291, 12.29], [6.951, 3.12, 12.375], [3.367, 8.979, 12.086], [9.172, 7.154, 22.608], [7.276, 2.168, 16.881], [7.422, 9.907, 24.381], [5.675, 8.618, 24.002], [6.895, 10.446, 18.377], [2.176, 4.634, 22.418], [2.251, 5.756, 18.757], [3.926, 2.224, 24.44], [5.483, 8.206, 19.73], [7.672, 3.41, 20.213], [3.878, 7.617, 17.23], [9.178, 3.375, 24.006], [0.424, 0.79, 22.907], [5.68, 4.626, 22.421], [0.428, 2.224, 24.435], [7.952, 4.49, 16.23], [3.971, 0.612, 20.809], [4.763, 1.695, 16.48], [9.173, 8.619, 24.0], [9.162, 9.919, 20.278], [3.919, 9.908, 24.376], [7.423, 7.466, 24.428], [3.93, 5.844, 20.806], [2.379, 8.557, 19.676], [4.448, 10.462, 18.36], [7.49, 0.537, 20.728], [7.424, 6.035, 22.902], [7.78, 1.819, 18.931], [7.362, 5.881, 20.764], [7.197, 6.782, 16.943], [5.62, 10.208, 19.987], [2.089, 1.137, 18.587], [2.22, 10.404, 20.155], [3.921, 7.468, 24.428], [3.924, 4.664, 24.373], [2.028, 4.576, 20.289], [5.805, 10.647, 16.666], [0.42, 9.909, 24.372], [3.922, 6.037, 22.902], [7.004, 7.016, 19.226], [8.499, 8.236, 19.583], [7.428, 2.222, 24.442], [3.924, 0.79, 22.914], [0.426, 4.665, 24.369], [3.562, 7.105, 19.178], [5.678, 9.877, 22.423], [2.175, 7.157, 22.604], [5.678, 3.372, 24.008], [2.177, 1.904, 22.619], [9.382, 0.568, 18.719], [5.674, 7.15, 22.611], [0.411, 0.277, 20.836], [2.171, 9.88, 22.418], [9.176, 4.629, 22.418], [2.177, 3.376, 24.004], [5.677, 1.901, 22.626], [3.872, 2.025, 18.261], [3.668, 3.409, 19.896], [9.175, 1.905, 22.622], [7.426, 0.787, 22.915], [0.357, 5.885, 20.821], [9.856, 9.955, 14.294], [5.582, 5.48, 18.731], [2.173, 8.62, 23.997], [5.723, 2.25, 19.252], [5.58, 4.178, 20.256], [0.423, 6.039, 22.896], [7.428, 4.663, 24.376], [9.168, 9.88, 22.421], [9.381, 4.601, 20.306], [0.908, 8.744, 13.238], [0.424, 7.469, 24.424], [3.516, 7.339, 14.814], [1.837, 4.948, 15.621], [1.805, 2.338, 15.541], [2.139, 9.137, 16.048], [4.682, 9.346, 15.693], [0.613, 0.622, 16.664], [9.229, 3.117, 17.902], [0.393, 3.425, 20.094], [9.365, 2.435, 15.434], [3.733, 3.721, 14.563], [9.881, 6.271, 14.621], [4.696, 5.598, 16.094], [8.77, 5.651, 18.423], [10.135, 4.811, 14.288], [8.349, 10.249, 14.149], [9.577, 6.358, 16.161], [3.345, 3.672, 17.07], [7.608, 10.365, 15.445], [8.554, 2.947, 16.543], [2.508, 3.638, 15.753], [3.454, 8.397, 15.891], [8.344, 5.806, 16.984], [1.246, 9.678, 9.788], [8.579, 6.704, 13.893], [8.159, 1.009, 13.276]]}, "run_times": ["melt and quench of 2 cells with the learned potential PET-MAD, 64 runs (169 atoms): 3,320 to 8,867 s each on 4 vCPUs (AMD EPYC).", "r²SCAN relaxation, 127 runs (169 atoms): 142 to 1,340 s each on 16 vCPUs (AMD EPYC, Intel Xeon).", "HSE06 single point, 4 runs (169 atoms): 420 to 1,516 s each on 16 vCPUs (AMD EPYC, Intel Xeon)."]}